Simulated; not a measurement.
{"reaction": "[Co(H₂O)₆]³⁺ + C₃H₃N₂⁻ ⇌ [Co(C₃H₄N₂)(OH)(H₂O)₄]²⁺ + H₂O", "what": "Binding of C₃H₃N₂⁻, to give Co(III) with 1 × pyrazole, at a net charge of +2", "ligand": {"name": "pyrazole", "as_a_neutral_molecule": "C₃H₄N₂", "SMILES_without_its_movable_protons,_and_with_its_donors_numbered": "c1cc[n-:1][n:2]1"}, "about": "An equilibrium in water at 25 °C and infinite dilution, of the sort that decides what wet etches, cleans and polishes dissolve and keep in solution. A complex here has one central atom, and is given in its lowest form found, with whatever number of bound waters that has. Ions and ligands are crossed to fill series, so many of these species would really precipitate, polymerise or react further, or form too slowly to be seen, and none of that is considered.", "series": ["Binding of C₃H₃N₂⁻, to give M(III) with 1 × pyrazole, at a net charge of +2", "Binding of L, with a charge of −1, to give Co(III) with 1 × L, at a net charge of +2", "Binding of C₃H₃N₂⁻, to give Co(III) with n × pyrazole, at a net charge of +3 − n"], "method": {"solvent": "There are two models of the water, both inside a continuum. The fuller one gives each solute 12 explicit outer waters, beyond any that are bound to its centre. The other has no outer waters. The continuum has no hydrogen bonds, and hydrates small or highly charged ions too weakly, so without outer waters a reaction that neutralises charge is often too favourable by many powers of ten.", "structures": "The learned potential OrbMol-v2, with a cheap continuum and corrections from DFT, searched the number of bound waters, the donors, the protons' places, the shape and the conformation. The lowest forms were then relaxed in B3LYP-D4 by PySCF, in C-PCM water with SMD's radii, with def2-SVP on H to F, def2-TZVP on heavier atoms (less the main groups' f functions), and diffuse functions on N, chalcogens and halogens. They were ranked by their free energy in ωB97M-V, the main method, less 8 kJ/mol for each bound water, which is our estimate of its gain from outer waters. The lowest was given outer waters, as were any close second and any likely form with one or two more bound waters, which may last only among outer ones. The lowest of those was then taken, by that method and the potential's vibrations, or by DFT's own where those were in doubt. It's used in every method. The model with no outer waters uses the form from which that cluster was begun, which needn't be its own lowest. Except under its clusters, a species is described below as it is with no outer waters.", "outer_waters": "The learned potential searched about 250 arrangements of the outer waters on that form, and B3LYP-D4 relaxed the whole of the likeliest cluster in which the solute keeps its protons and ligands. Its vibrations are from one-sided differences of DFT's forces, less the potential's estimate of their anharmonic error. A solute X has the chemical potential of X(H₂O)₁₂, less that of (H₂O)₁₂ at a twelfth of the liquid's concentration. One minimum so stands for the liquid's many arrangements. Bound waters may come off as it relaxes, which leaves more than 12 outer ones, and those further ones are subtracted at water's own chemical potential. The solute's conformation isn't searched again among the waters, so it may keep an inner hydrogen bond that they would really open. A free ligand, or an ion with only water's ligands, usually has the mean of two or three independent searches. Any CCSD(T) value with outer waters is ωB97M-V's, plus what CCSD(T) changes in the reaction without them, in which each proton is for this counted as H₃O⁺ less H₂O. There is none if a species has another form among the waters.", "free_energies": "All methods share the terms for nuclear motion: a rigid rotor with B3LYP-D4's unscaled harmonic vibrations, from differences of its forces, with Grimme's free-rotor entropy for modes under about 100 cm⁻¹. Small imaginary wavenumbers, which waters' nearly free turns often give, count as real. The terms include the spin's multiplicity and the symmetry number, which for a complex and its clusters is that of its donors on the nearest ideal polyhedron, halved if it's chiral and its ligand isn't. A linear complex has the whole molecule's, if that is larger. Other forms, conformers and orbital degeneracy aren't counted. Solutes are at 1 mol/L, and water is the pure liquid.", "stand_ins": "So it searched again, with a closed-shell element standing in for the centre, for the forms of [Co(C₃H₄N₂)(OH)(H₂O)₄]²⁺. DFT relaxed both results with the real element, and the second was taken if it was clearly lower or a new form.", "energies": "Final energies are single points by PySCF, in the def2-TZVPD basis with density fitting, in SMD's continuum of water at 25 °C, with SMD18's radii for Br and I and at least 2 Å for each metal. Elements past Kr have def2's scalar-relativistic core potentials, and there is no other relativity, no spin–orbit coupling and no counterpoise correction. The second continuum is C-PCM, with 1.2 times the van der Waals radii (1.32 Å for H, and at least 2.4 Å for metals) and no surface tensions. The values in a vacuum are on the same structures. There most ions with two or more negative charges don't bind their last electrons, which only the basis holds in. CCSD(T) is a composite estimate of its basis limit in a vacuum, with ωB97M-V's solvation energy added: Hartree–Fock in quadruple zeta, MP2's correlation extrapolated from triple and quadruple zeta (both by PySCF), and Psi4's DLPNO-CCSD(T) less its local MP2 in triple zeta, with its normal cut-offs, but for a tight one on pairs and looser ones on triples. The bases are jun-cc-pV(n+d)Z for H, B to F and Al to Cl, cc-pwCVnZ for the d block, and aug-cc-pwCVnZ less its highest diffuse shell for the heavier p block, with core potentials from Cu on. The d block's outer cores and the heavier p block's d shells are correlated, and other cores are frozen. On 14 small reactions of ours, the local approximation was 0.014 eV (0.6% of their mean size) from canonical CCSD(T) on average, and at most 0.04 eV (3%), and bound every complex a little too weakly.", "water": "With outer waters, a water molecule's chemical potential is the step from (H₂O)₁₂ to (H₂O)₁₃, by the means of about 16 searches of each. Without them, it's that of one molecule in the continuum, at 55.34 mol/L.", "properties": "Charges, spins and Wiberg's bond orders are of ωB97M-V's orbitals in SMD, in intrinsic atomic orbitals that are built on the free atoms' Hartree–Fock orbitals. The frontier levels are that calculation's too, where the lowest empty one is often a diffuse state, and the dipole is about the centre of mass.", "tests": "Of 464 species that were searched again with twice the starts, 13 came out over 14 kJ/mol lower with outer waters, which is 2.5 powers of ten in a constant, and 13 as much higher. The largest fall was 25 kJ/mol. Of 925 searches of outer waters on ions that had several, 1 ended over 25 kJ/mol above their middle one, or the lower of two. Such a stray is left out, but wouldn't be noticed in a complex with a ligand, which nearly always has only one. In 189 reactions with no outer waters, ωB97M-V/def2-QZVPPD was 2.9 kJ/mol from the main method on average (4.2% of their free energies' mean size). In 189 reactions with no outer waters, ωB97M-V by Psi4 was 0.9 kJ/mol from the main method on average (1.3% of their free energies' mean size).", "runs": "The runs below include those on rival forms, whose warnings needn't apply to the forms that are used."}, "results": [{"model": "with 12 outer waters", "equation": "[Co(H₂O)₆]³⁺ + C₃H₃N₂⁻ ⇌ [Co(C₃H₄N₂)(OH)(H₂O)₄]²⁺ + H₂O", "known_error": "Against 553 binding constants that were measured, or follow from measured constants, ωB97M-V's values with 12 outer waters were 2.5 powers of ten off on average (50% of their mean size), with a mean error of +1.8. The other methods' average misses were: PBE0-D3(BJ) 3.3, r²SCAN-D4 2.9, CCSD(T) 2.5 (on 131). Between like-charged cases that differ only in the ion or the ligand, the 2741 changes were off by 67% of their measured mean size, and 92% of the 1754 of a power of ten or more had the right sign. Within one oxidation state, the 2708 changes were off by 67% of their measured mean size, and 92% of the 1736 of a power of ten or more had the right sign. The check of ωB97M-V, whose marks were 2 powers of ten, 50% and 85%, was missed. For the 270 with a ligand that we class, like this one, as binding by one donor, the mean error was +0.3, with a standard deviation of 1.9. For the 51 with this case's charges, the mean error was +0.3, with a standard deviation of 2.1. For the 2 with this ion, the mean error was +4.0. Too few have this ligand to give an error for those.", "scatter": "Independent searches of one solute's outer waters scatter by about 6 kJ/mol, which here is a standard deviation of about 1.3 in the value.", "log₁₀ K of binding": {"ωB97M-V": 20.0, "PBE0-D3(BJ)": 19.5, "r²SCAN-D4": 19.1, "CCSD(T)": 22.3}, "agreement": "The 4 methods agree in sign, and span 3.2, or 16% of ωB97M-V's value. They share the structures and the model of the water, whose errors aren't in that spread."}, {"model": "with no outer waters", "equation": "[Co(H₂O)₆]³⁺ + C₃H₃N₂⁻ ⇌ [Co(C₃H₄N₂)(OH)(H₂O)₄]²⁺ + H₂O", "known_error": "Against 553 binding constants that were measured, or follow from measured constants, ωB97M-V's values with no outer waters were 9.3 powers of ten off on average (185% of their mean size), with a mean error of +9.3. The other methods' average misses were: PBE0-D3(BJ) 10.0, r²SCAN-D4 10.1, LC-ωPBE-D3(BJ) 10.4, CCSD(T) 9.1 (on 188). Between like-charged cases that differ only in the ion or the ligand, the 2741 changes were off by 121% of their measured mean size, and 93% of the 1754 of a power of ten or more had the right sign. Within one oxidation state, the 2708 changes were off by 120% of their measured mean size, and 93% of the 1736 of a power of ten or more had the right sign. The check of ωB97M-V, whose marks were 2 powers of ten, 50% and 85%, was missed. For the 270 with a ligand that we class, like this one, as binding by one donor, the mean error was +6.9, with a standard deviation of 5.1. For the 51 with this case's charges, the mean error was +10.5, with a standard deviation of 5.4. For the 2 with this ion, the mean error was +27.5. Too few have this ligand to give an error for those.", "log₁₀ K of binding": {"ωB97M-V": 32.8, "PBE0-D3(BJ)": 34.4, "r²SCAN-D4": 34.3, "LC-ωPBE-D3(BJ)": 36.1, "CCSD(T)": 35.1}, "agreement": "The 5 methods agree in sign, and span 3.3, or 10% of ωB97M-V's value. They share the structures and the model of the water, whose errors aren't in that spread.", "in_another_continuum": {"ωB97M-V in C-PCM": 44.2}}], "free_energy's_parts_kJ_per_mol": {"ωB97M-V energy in a vacuum": -1614.2, "ωB97M-V SMD solvation": 1421.3, "B3LYP-D4 nuclear motion, with spin and symmetry": 5.5, "total with no outer waters": -187.4, "ωB97M-V change to the model with outer waters": 73.3, "total with 12 outer waters": -114.1}, "species": [{"species": "[Co(H₂O)₆]³⁺", "spin": "singlet", "spins_tried": ["singlet", "quintet"], "coordination_number": 6, "shape": "octahedral", "bonds_to_the_centre": [{"donor": "H₂O", "B3LYP-D4_lengths_Å": [1.91, 1.91, 1.911, 1.911, 1.911, 1.911], "ωB97M-V_bond_orders": [0.37, 0.37, 0.37, 0.37, 0.37, 0.36]}], "ωB97M-V_charges_e": {"Co": 1.54, "H₂O, on average": 0.24}, "most_positive_proton": {"on": "O", "ωB97M-V_charge_e": 0.46, "B3LYP-D4_bond_length_Å": 0.976}, "ωB97M-V_levels_eV": {"highest filled": -13.419, "lowest empty": -1.628}, "ωB97M-V_dipole_D": 0.04, "ωB97M-V_SMD_solvation_energy_kJ_per_mol": -2060.3, "CCSD_T1_diagnostic": 0.0243, "B3LYP-D4_zero_point_energy_kJ_per_mol": 414.8, "B3LYP-D4_symmetric_stretch_of_the_bonds_to_the_centre_cm⁻¹": 479, "symmetry_number": 24, "searched": {"relaxations by the learned potential": 660, "constitutions ranked by DFT": 13, "forms that DFT began to relax": 17}, "other_forms": [{"form": "[Co(H₂O)₆]³⁺", "spin": "quintet", "shape": "octahedral", "donors": {"H₂O": 6}, "free_energy_above_it_with_no_outer_waters_kJ_per_mol": {"ωB97M-V": 48.0, "PBE0-D3(BJ)": 7.3, "r²SCAN-D4": 40.2, "LC-ωPBE-D3(BJ)": 44.9}}], "its_clusters_with_outer_waters": [{"hydrogen_bonds_given_to_the_outer_waters": 12, "hydrogen_bonds_taken_from_them": 1, "ωB97M-V_charge_on_them_e": 1.0, "B3LYP-D4_bonds_to_the_centre_Å": {"H₂O": [1.903, 1.908, 1.917, 1.922, 1.932, 1.935]}, "ωB97M-V_chemical_potential_less_that_with_no_outer_waters_kJ_per_mol": -106.9}, {"hydrogen_bonds_given_to_the_outer_waters": 12, "hydrogen_bonds_taken_from_them": 2, "ωB97M-V_charge_on_them_e": 1.0, "B3LYP-D4_bonds_to_the_centre_Å": {"H₂O": [1.906, 1.911, 1.916, 1.928, 1.935, 1.939]}, "ωB97M-V_chemical_potential_less_that_with_no_outer_waters_kJ_per_mol": -105.2}, {"hydrogen_bonds_given_to_the_outer_waters": 12, "hydrogen_bonds_taken_from_them": 0, "ωB97M-V_charge_on_them_e": 1.06, "B3LYP-D4_bonds_to_the_centre_Å": {"H₂O": [1.906, 1.91, 1.916, 1.918, 1.925, 1.927]}, "ωB97M-V_chemical_potential_less_that_with_no_outer_waters_kJ_per_mol": -120.7}]}, {"species": "C₃H₃N₂⁻", "spin": "singlet", "ωB97M-V_most_negative_donor's_charge_e": -0.42, "ωB97M-V_levels_eV": {"highest filled": -8.296, "lowest empty": 1.529}, "ωB97M-V_dipole_D": 5.04, "ωB97M-V_SMD_solvation_energy_kJ_per_mol": -266.8, "CCSD_T1_diagnostic": 0.0121, "B3LYP-D4_zero_point_energy_kJ_per_mol": 150.2, "symmetry_number": 2, "searched": {"relaxations by the learned potential": 132, "constitutions ranked by DFT": 1, "forms that DFT began to relax": 1}, "its_clusters_with_outer_waters": [{"hydrogen_bonds_given_to_the_outer_waters": 0, "hydrogen_bonds_taken_from_them": 4, "ωB97M-V_charge_on_them_e": -0.35, "ωB97M-V_chemical_potential_less_that_with_no_outer_waters_kJ_per_mol": -16.6}, {"hydrogen_bonds_given_to_the_outer_waters": 0, "hydrogen_bonds_taken_from_them": 4, "ωB97M-V_charge_on_them_e": -0.35, "ωB97M-V_chemical_potential_less_that_with_no_outer_waters_kJ_per_mol": -19.3}, {"hydrogen_bonds_given_to_the_outer_waters": 0, "hydrogen_bonds_taken_from_them": 4, "ωB97M-V_charge_on_them_e": -0.35, "ωB97M-V_chemical_potential_less_that_with_no_outer_waters_kJ_per_mol": -20.1}]}, {"species": "[Co(C₃H₄N₂)(OH)(H₂O)₄]²⁺", "spin": "singlet", "spins_tried": ["singlet", "quintet"], "coordination_number": 6, "shape": "octahedral", "opposite_each_other": ["H₂O and H₂O", "H₂O and OH", "H₂O and ring N of C₃H₄N₂"], "bonds_to_the_centre": [{"donor": "ring N of C₃H₄N₂", "B3LYP-D4_lengths_Å": [1.905], "ωB97M-V_bond_orders": [0.45]}, {"donor": "OH", "B3LYP-D4_lengths_Å": [1.844], "ωB97M-V_bond_orders": [0.59]}, {"donor": "H₂O", "B3LYP-D4_lengths_Å": [1.928, 1.928, 1.955, 1.983], "ωB97M-V_bond_orders": [0.33, 0.34, 0.28, 0.24]}], "ωB97M-V_charges_e": {"Co": 1.45, "C₃H₄N₂": 0.28, "H₂O, on average": 0.2, "OH": -0.52}, "the_ligands'_movable_protons_are_on": {"ring N": 1}, "most_positive_proton": {"on": "O", "ωB97M-V_charge_e": 0.452, "B3LYP-D4_bond_length_Å": 0.974}, "ωB97M-V_levels_eV": {"highest filled": -10.06, "lowest empty": -0.581}, "ωB97M-V_dipole_D": 7.04, "ωB97M-V_SMD_solvation_energy_kJ_per_mol": -875.1, "CCSD_T1_diagnostic": 0.0267, "B3LYP-D4_zero_point_energy_kJ_per_mol": 502.3, "symmetry_number": 1, "searched": {"relaxations by the learned potential": 528, "constitutions ranked by DFT": 32, "forms that DFT began to relax": 25}, "other_forms": [{"form": "[Co(C₃H₄N₂)(OH)(H₂O)₄]²⁺", "spin": "singlet", "shape": "octahedral", "donors": {"ring N of C₃H₄N₂": 1, "H₂O": 4, "OH": 1}, "the_ligands'_movable_protons_are_on": {"ring N": 1}, "free_energy_above_it_with_no_outer_waters_kJ_per_mol": {"ωB97M-V": 4.3, "PBE0-D3(BJ)": 4.6, "r²SCAN-D4": 4.1, "LC-ωPBE-D3(BJ)": 4.4}}, {"form": "[Co(C₃H₃N₂)(H₂O)₅]²⁺", "spin": "quintet", "shape": "octahedral", "donors": {"ring N of C₃H₃N₂": 1, "H₂O": 5}, "free_energy_above_it_with_no_outer_waters_kJ_per_mol": {"ωB97M-V": 15.4, "PBE0-D3(BJ)": 5.2, "r²SCAN-D4": 65.8, "LC-ωPBE-D3(BJ)": 24.5}}], "B3LYP-D4_harmonic_wavenumbers_cm⁻¹": "34 46 81 135 149 163 164 195 203 207 219 227 236 247 273 290 301 328 408 430 452 487 574 585 611 615 627 649 671 724 751 771 781 792 811 899 922 941 960 997 1048 1070 1118 1222 1272 1408 1445 1518 1553 1577 1586 1589 1593 3268 3280 3292 3481 3690 3704 3705 3720 3762 3774 3776 3778 3793", "B3LYP-D4_atoms_Å": "Co 0.000 0.000 0.000; C 0.427 1.883 3.523; C -0.022 3.001 2.825; C -0.242 2.555 1.512; N 0.060 1.251 1.435; N 0.461 0.859 2.653; H 0.722 1.744 4.561; H -0.172 4.006 3.213; H -0.595 3.094 0.638; O -0.802 1.370 -1.190; O 0.647 -1.316 1.118; O 1.744 0.584 -0.580; O 0.011 -1.277 -1.480; O -1.781 -0.562 0.482; H 0.735 -0.123 2.759; H -1.615 1.079 -1.638; H -0.196 1.658 -1.895; H 1.557 -1.526 0.856; H 2.366 0.760 0.149; H 2.183 -0.065 -1.160; H -0.779 -1.230 -2.048; H 0.041 -2.188 -1.134; H -1.718 -1.349 1.054; H -2.269 0.104 1.000", "its_clusters_with_outer_waters": [{"hydrogen_bonds_given_to_the_outer_waters": 8, "hydrogen_bonds_taken_from_them": 1, "ωB97M-V_charge_on_them_e": 0.61, "B3LYP-D4_bonds_to_the_centre_Å": {"ring N of C₃H₄N₂": [1.919], "OH": [1.876], "H₂O": [1.924, 1.93, 1.936, 1.953]}, "ωB97M-V_chemical_potential_less_that_with_no_outer_waters_kJ_per_mol": -65.4}], "the_first_cluster's_B3LYP-D4_atoms_Å": "Co 0.000 0.000 0.000; C 0.554 2.415 3.181; C -0.150 3.349 2.426; C -0.461 2.691 1.224; N 0.026 1.446 1.263; N 0.634 1.293 2.446; H 0.998 2.467 4.173; H -0.406 4.368 2.707; H -1.001 3.044 0.351; O -0.847 1.160 -1.324; O 0.830 -1.071 1.298; O 1.699 0.548 -0.716; O -0.001 -1.416 -1.320; O -1.753 -0.495 0.637; H 1.069 0.383 2.625; H -1.783 0.891 -1.541; H -0.349 1.112 -2.192; H 1.581 -1.538 0.906; H 2.217 1.167 -0.131; H 2.283 -0.245 -0.897; H -0.890 -1.655 -1.694; H 0.421 -2.269 -1.027; H -1.984 -1.453 0.498; H -1.867 -0.350 1.621; O -2.425 -2.184 -2.195; H -2.607 -2.685 -1.363; H -2.503 -2.814 -2.927; O -2.531 -3.070 0.343; H -1.831 -3.663 0.717; H -3.341 -3.263 0.837; O 5.730 -1.651 -0.517; H 6.223 -2.446 -0.775; H 5.845 -1.595 0.445; O 2.194 -1.038 -3.838; H 2.940 -0.863 -4.431; H 2.602 -1.266 -2.969; O 3.156 2.289 0.702; H 3.480 1.916 1.537; H 2.607 3.043 0.972; O 0.448 1.072 -3.656; H -0.174 0.951 -4.390; H 1.078 0.310 -3.722; O -3.295 0.414 -2.122; H -3.129 -0.556 -2.182; H -3.989 0.513 -1.452; O -0.431 -4.407 1.439; H -0.337 -3.813 2.227; H -0.491 -5.312 1.780; O 1.254 -3.663 -0.587; H 1.220 -4.357 -1.263; H 0.724 -4.007 0.174; O -2.114 -0.373 3.269; H -1.762 0.417 3.707; H -1.462 -1.091 3.462; O 3.111 -1.624 -1.290; H 2.648 -2.419 -0.955; H 4.052 -1.685 -0.995; O -0.247 -2.392 3.249; H 0.205 -1.873 2.506; H 0.404 -2.459 3.964"}], "run_times": ["a search by a learned potential (OrbMol-v2, with a cheap continuum), with single points by B3LYP-D4 in C-PCM water in PySCF, 5 runs (3 to 22 atoms): 18 to 264 s each on 8 vCPUs (AMD EPYC, Intel Xeon).", "relaxation of the likeliest forms by B3LYP-D4 in C-PCM water, in PySCF, 5 runs (19 to 24 atoms): 275 to 1,758 s each on 8 vCPUs (AMD EPYC).", "a search by a learned potential (OrbMol-v2, with a cheap continuum), with single points and forces by B3LYP-D4 in C-PCM water in PySCF, 4 runs (19 to 27 atoms): 164 to 1,582 s each on 8 vCPUs (AMD EPYC, Intel Xeon).", "relaxation of the likeliest forms by B3LYP-D4 in C-PCM water, in PySCF, 2 runs (3 to 8 atoms): 17 to 24 s each on 4 vCPUs (AMD EPYC).", "vibrations by B3LYP-D4 in C-PCM water, in PySCF, 2 runs (3 to 8 atoms): 5 to 60 s each on 4 vCPUs (AMD EPYC).", "def2-TZVPD single points in PySCF, in four functionals in SMD water, and in ωB97M-V also in C-PCM and a vacuum, 19 runs (3 to 24 atoms): 11 to 1,669 s each on 4 vCPUs (AMD EPYC, Intel Xeon).", "vibrations by B3LYP-D4 in C-PCM water, in PySCF, 5 runs (19 to 24 atoms): 277 to 1,207 s each on 16 vCPUs (AMD EPYC, Intel Xeon).", "a search of outer waters by a learned potential (OrbMol-v2, with a cheap continuum), 8 runs (44 to 60 atoms): 581 to 1,430 s each on 32 vCPUs (AMD EPYC, Intel Xeon).", "relaxation with outer waters by B3LYP-D4 in C-PCM water, in PySCF, 8 runs (44 to 60 atoms): 412 to 1,345 s each on 16 vCPUs (AMD EPYC, Intel Xeon).", "vibrations with outer waters by B3LYP-D4 in C-PCM water, in PySCF, 12 runs (44 to 60 atoms): 1,230 to 2,564 s each on 32 vCPUs (AMD EPYC, Intel Xeon).", "def2-TZVPD single points in PySCF, in three functionals in SMD water, 6 runs (44 to 55 atoms): 518 to 1,646 s each on 16 vCPUs (AMD EPYC).", "a search by a learned potential (OrbMol-v2, with a cheap continuum and a closed-shell stand-in for the centre), with single points and forces by B3LYP-D4 in C-PCM water in PySCF (24 atoms): 843 s on 8 vCPUs (Intel Xeon).", "relaxation of the likeliest forms by B3LYP-D4 in C-PCM water, in PySCF (24 atoms): 1,541 s on 16 vCPUs (AMD EPYC).", "def2-TZVPD single points in PySCF, in three functionals in SMD water, 2 runs (60 atoms): 1,289 to 1,348 s each on 32 vCPUs (AMD EPYC, Intel Xeon)."]}